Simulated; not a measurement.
{"formula": "Sr4O3F2", "space_group": "C2/m", "property": "dielectric response", "method": {"name": "r²SCAN perturbation theory, at 0 K", "program": "dft", "known_error": "In our tests against measurements, in r²SCAN, electronic permittivities of main-group and closed-shell compounds were typically 4% too high (65 crystals), and static ones under 20 were 4% off (85, mostly measured at room temperature)."}, "notes": ["The indices and the reflectance, at normal incidence, hold well below the gap and above the vibrations, and the polarisability is by Clausius and Mossotti's relation. A single permittivity is a mean over directions, and the single index and the reflectance follow from the mean electronic permittivity. The principal indices are listed lowest first, and the birefringence is their spread.", "Tensors have x along a and y in the plane of a and b, and a Born tensor is that of the atom at its site's listed position, with a row for each direction of the field. An element's sites are numbered in the structure's order.", "The listed frequencies are harmonic, at Γ and transverse, with each degenerate set given once. Stability away from Γ wasn't calculated.", "The remaining notes are on the crystal's structure and ground state.", "The gap in r²SCAN is typically 20 to 30% too narrow, by our tests."], "values": {"static_permittivity": 9.84, "electronic_permittivity": 2.8, "ionic_permittivity": 7.04, "refractive_index": 1.67, "principal_refractive_indices": [1.633, 1.686, 1.703], "birefringence": 0.07, "reflectance_below_the_gap": 0.064, "electronic_polarisability_Å3_per_formula_unit": 15.3, "static_permittivity_tensor": [[10.4, 0, -0.15], [0, 11.5, 0], [-0.15, 0, 7.61]], "electronic_permittivity_tensor": [[2.84, 0, -0.03], [0, 2.9, 0], [-0.03, 0, 2.67]], "born_charges_e": [{"site": "Sr1", "mean": 2.34, "tensor": [[2.12, 0, -0.19], [0, 2.47, 0], [-0.23, 0, 2.43]]}, {"site": "Sr2", "mean": 2.25, "tensor": [[2.53, 0, 0.05], [0, 2.38, 0], [0.07, 0, 1.84]]}, {"site": "O1", "mean": -2.17, "tensor": [[-2.46, 0, -0.06], [0, -2.3, 0], [-0.14, 0, -1.76]]}, {"site": "O2", "mean": -2.16, "tensor": [[-2.24, 0, 0.21], [0, -2.54, 0], [0.21, 0, -1.71]]}, {"site": "F", "mean": -1.34, "tensor": [[-1.17, 0, -0.03], [0, -1.17, 0], [0.02, 0, -1.68]]}], "infrared_active_frequencies_cm-1": [103, 153, 165, 201, 236, 238, 243, 249, 278, 299, 375, 413], "permittivity_that_each_adds": [0.49, 0.32, 0.56, 0.7, 0.36, 1.09, 1.79, 0.4, 0.59, 0.6, 0.1, 0.03], "other_optical_frequencies_cm-1": [82, 97, 99, 133, 185, 210, 221, 233, 301, 305, 307, 406], "highest_polar_longitudinal_frequency_cm-1": 471}, "structure": {"cell": {"a": 12.256, "b": 3.626, "c": 9.265, "beta": 124.14}, "sites": [["Sr", "4i", 0.2321, 0, 0.2953], ["Sr", "4i", 0.4093, 0, 0.1099], ["O", "2a", 0, 0, 0], ["O", "4i", 0.2007, 0, 0.8166], ["F", "4i", 0.3634, 0, 0.62]], "relaxed_in": "r²SCAN", "starting_structure": "a calculated one from the Alexandria database"}, "ground_state": {"method": "r²SCAN", "program": "dft", "energy_above_hull_meV_per_atom": 81, "magnetic_order": "none"}, "notes_on_the_results": {"notes": ["Of the 7.04 that the ions add to the mean permittivity, 1.79 comes from the vibration at 243 cm⁻¹ (kinetic energy 62% O, 23% Sr and 15% F), 1.09 from that at 238 cm⁻¹ (93% O) and 0.70 from that at 201 cm⁻¹ (80% F and 19% Sr). The lowest vibration that adds 0.1 or more is at 103 cm⁻¹ (91% Sr), and adds 0.49. The polar vibrations' mean frequency, weighted by what each adds and taken over inverse squares, is 200 cm⁻¹.", "The lowest optical vibration's kinetic energy is 94% Sr, and the highest one's 94% O.", "The structure's symmetry forbids piezoelectricity."]}, "run_times": {"this_property": ["r²SCAN DFPT Γ-point phonons, permittivity and Born charges with their ground state (9 atoms, 81 k-points, further k-points of its own for the field's response): 33 s on 16 vCPUs (Intel Xeon)."]}}